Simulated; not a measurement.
{"formula": "Ba3Ag4Al2", "space_group": "C2/m", "property": "electric field gradients and quadrupole couplings", "method": {"name": "r²SCAN", "program": "dft", "known_error": "In our tests on 74 crystals, 83 quadrupole couplings of various elements lay typically 10% from the measured ones, and within 25% four times in five, though small ones can be far off."}, "notes": ["The gradients are for atoms at rest. Vzz is the tensor's principal value of largest size. A coupling is the size of eQVzz/h, for the isotope's tabulated quadrupole moment Q (Stone, IAEA, INDC(NDS)-0833, 2021). A site's number counts its element's sites in the structure's order."], "caution": "Some of these results are doubtful; see the notes after them.", "values": {"sites": {"Ba1": {"Vzz_1e21_V_per_m2": -7.53, "asymmetry": 0.04, "isotope": "137Ba", "quadrupole_coupling_size_MHz": 43.0, "highest_NQR_line_MHz": 21.5}, "Ba2": {"Vzz_1e21_V_per_m2": 7.38, "asymmetry": 0.75, "isotope": "137Ba", "quadrupole_coupling_size_MHz": 42.1, "highest_NQR_line_MHz": 22.9}, "Ag1": {"Vzz_1e21_V_per_m2": 10.1, "asymmetry": 0.9}, "Ag2": {"Vzz_1e21_V_per_m2": 12.5, "asymmetry": 0.73}, "Al": {"Vzz_1e21_V_per_m2": 1.45, "asymmetry": 0.05, "Vzz_axis": "towards a neighbouring Ag", "isotope": "27Al", "quadrupole_coupling_size_MHz": 5.14, "highest_NQR_line_MHz": 1.54}}}, "structure": {"cell": {"a": 12.477, "b": 4.797, "c": 9.533, "beta": 112.02}, "sites": [["Ba", "2a", 0, 0, 0], ["Ba", "4i", 0.3768, 0, 0.3124], ["Ag", "4i", 0.1394, 0, 0.42], ["Ag", "4i", 0.276, 0, 0.9267], ["Al", "4i", 0.3334, 0, 0.6742]], "relaxed_in": "r²SCAN", "starting_structure": "a calculated one from the Alexandria database"}, "ground_state": {"method": "r²SCAN", "program": "dft", "energy_above_hull_meV_per_atom": 55, "magnetic_order": "none"}, "notes_on_the_results": {"notes": ["By Löwdin's projections, Al's p orbital along the axis of Vzz holds 0.77 electrons, and the two across it 0.86 each on average. These counts move charge from anions to cations, so they compare only between sites with like neighbours, and to about 0.03 electron. In our tests an imbalance of under 0.2 electron followed the gradient poorly.", "At Ba1, Ba2, Ag1 and Ag2, a coarser mesh of k-points may change the gradient by up to a quarter, or by 0.04 × 10²¹ V/m² where it is small.", "Where the asymmetry is near 1, Vzz's sign and axis say little."]}, "run_times": {"this_property": ["r²SCAN single point with electric field gradients, 2 runs (9 atoms): 20 s (768 k-points) and 40 s (1,728 k-points) on 16 vCPUs (AMD EPYC).", "r²SCAN single point (9 atoms, 450 k-points): 18 s on 16 vCPUs (AMD EPYC).", "Together these used 21 vCPU-minutes."]}}